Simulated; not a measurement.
{"formula": "C11H10N2", "space_group": "P-1", "property": "band gap under pressure", "method": {"name": "r²SCAN+rVV10, from cells of slightly less and more volume with the shape and atoms relaxed, at 0 K", "program": "dft", "known_error": "In our tests of r²SCAN on nine mostly stiff crystals without moments, the gap's dE/d ln V was on average 1.0 eV from the measured one and its dE/dP 7 meV per GPa, though a soft crystal's error per GPa can be many times that."}, "notes": ["Its molecules, chains or layers are only weakly bound to one another, so the modulus, and any slope per GPa, is rough.", "The remaining notes are on the crystal's structure and ground state.", "In a crystal of molecules, the gap in r²SCAN+rVV10 was typically 35 to 45% narrower than by G₀W₀ in our tests."], "structure": {"cell": {"a": 7.427, "b": 7.751, "c": 8.715, "alpha": 98.84, "beta": 98.48, "gamma": 117.64}, "sites": [["C", "2i", 0.0055, 0.0802, 0.2771], ["C", "2i", 0.0298, 0.3736, 0.6518], ["C", "2i", 0.0376, 0.0929, 0.7405], ["C", "2i", 0.1889, 0.4345, 0.9076], ["C", "2i", 0.1903, 0.605, 0.872], ["C", "2i", 0.2771, 0.4328, 0.0582], ["C", "2i", 0.2803, 0.7817, 0.9933], ["C", "2i", 0.3675, 0.6099, 0.1791], ["C", "2i", 0.3674, 0.784, 0.1466], ["C", "2i", 0.4611, 0.6144, 0.3455], ["C", "2i", 0.4608, 0.9723, 0.279], ["H", "2i", 0.0264, 0.2288, 0.2924], ["H", "2i", 0.0542, 0.711, 0.4706], ["H", "2i", 0.2761, 0.2989, 0.0816], ["H", "2i", 0.2812, 0.9152, 0.9692], ["H", "2i", 0.3719, -0.0299, 0.6715], ["H", "2i", 0.3646, 0.6223, 0.4273], ["H", "2i", 0.3823, 0.2543, 0.6036], ["H", "2i", 0.3851, 0.9452, 0.3781], ["H", "2i", 0.4444, 0.0903, 0.2361], ["H", "2i", 0.4725, 0.4792, 0.3462], ["N", "2i", 0.0836, 0.2849, 0.7636], ["N", "2i", 0.0909, 0.5621, 0.7116]], "relaxed_in": "r²SCAN+rVV10", "starting_structure": "a measured one from the Crystallography Open Database"}, "values": {"gap_slope_with_pressure_meV_per_GPa": -119, "gap_slope_with_log_volume_eV": 1.3, "least_direct_gap_slope_with_log_volume_eV": 1.3, "hydrostatic_bulk_modulus_GPa": 10.9}, "ground_state": {"method": "r²SCAN+rVV10", "program": "dft", "energy_above_hull_meV_per_atom": 260, "band_gap_eV": 3.61, "magnetic_order": "none"}, "notes_on_the_results": {"notes": ["With 2% less and more volume (steps of 0.02 in ln V), and the shape and atoms relaxed, the pressure changes by +0.24 and −0.20 GPa, which is a bulk modulus of 10.9 GPa. Each 1% of volume changes a by 0.53%, b by 0.20% and c by 0.28%, and the angles too.", "The r²SCAN+rVV10 gap changes by −26 meV when squeezed and by +26 meV when stretched, so dE/d ln V is 1.30 eV and dE/dP is −118.8 meV per GPa.", "The gap stays direct, so the least direct gap has nearly the same slope.", "The remaining notes are on the crystal's structure and ground state.", "Its volume ends 6% smaller than in the measured structure from which it began. The calculation leaves out thermal and zero-point expansion."]}, "run_times": {"this_property": ["r²SCAN+rVV10 relaxation in a fixed cell, 11 runs (46 atoms, 100 k-points): from 18 s (1 step) to 78 s (7 steps) on 16 vCPUs, summing to 10 min.", "r²SCAN+rVV10 single point with band energies, 3 runs (46 atoms, 3×3×3 k-mesh): from 14 s to 16 s (both of those: bands at 55 k-points) on 16 vCPUs (Intel Xeon), summing to 45 s.", "Together these used 2.9 vCPU-hours."]}}